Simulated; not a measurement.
{"formula": "C7H19Cl2IrOP2", "space_group": "Pc", "property": "Mössbauer parameters", "of": {"nucleus": "193Ir"}, "method": {"name": "r²SCAN+rVV10", "program": "dft", "known_error": "These runs use's own PAW data, which differ from the ground state's."}, "notes": ["Spin–orbit coupling is left out, which can move the gradients at and beside Ir. In our tests it moved some heavy elements' by next to nothing, and Bi's in Bi₂Se₃ by over half.", "The remaining notes are on the crystal's structure and ground state.", "In a crystal of molecules, the gap in r²SCAN+rVV10 was typically 35 to 45% narrower than by G₀W₀ in our tests.", "With spin–orbit coupling a gap in r²SCAN+rVV10 is usually too narrow, so it needn't be nearer the real one than the gap without."], "values": {"sites": {"Ir": {"isomer_shift_mm_per_s": 0.59, "quadrupole_splitting_mm_per_s": -4.06, "Vzz_1e21_V_per_m2": -25.8, "asymmetry": 0.35, "Vzz_axis": "towards a neighbouring P"}}}, "structure": {"cell": {"a": 6.319, "b": 13.048, "c": 9.786, "beta": 120.27}, "sites": [["Ir", "2a", -0.0017, 0.2441, 0.0008], ["H", "2a", 0.0281, 0.3489, 0.5759], ["H", "2a", 0.0454, 0.0521, 0.7445], ["H", "2a", 0.0447, 0.4762, 0.2569], ["H", "2a", 0.0423, 0.4924, 0.4362], ["H", "2a", 0.1735, 0.1718, 0.974], ["H", "2a", 0.2332, 0.1006, 0.4714], ["H", "2a", 0.2008, 0.2328, 0.4221], ["H", "2a", 0.2515, 0.0106, 0.6816], ["H", "2a", 0.2544, 0.2782, 0.7428], ["H", "2a", 0.298, 0.4623, 0.923], ["H", "2a", 0.4189, 0.1574, 0.4041], ["H", "2a", 0.5265, 0.3144, 0.6093], ["H", "2a", 0.5724, 0.1116, 0.069], ["H", "2a", 0.5626, 0.4289, 0.7173], ["H", "2a", 0.6276, 0.4296, 0.5597], ["H", "2a", 0.6923, 0.1989, 0.2284], ["H", "2a", 0.7277, 0.0627, 0.2662], ["H", "2a", 0.9342, 0.0264, 0.5406], ["H", "2a", 0.9587, 0.2249, 0.6184], ["C", "2a", 0.0594, 0.2957, 0.6705], ["C", "2a", 0.0658, 0.0031, 0.6614], ["C", "2a", 0.1001, 0.4733, 0.8584], ["C", "2a", 0.2366, 0.1571, 0.3906], ["C", "2a", 0.2606, 0.3157, 0.15], ["C", "2a", 0.6341, 0.3842, 0.6553], ["C", "2a", 0.722, 0.1248, 0.1895], ["P", "2a", 0.0067, 0.1289, 0.1877], ["P", "2a", 0.9493, 0.3508, 0.7929], ["O", "2a", 0.4256, 0.3597, 0.2477], ["Cl", "2a", 0.6665, 0.1404, 0.8052], ["Cl", "2a", 0.6983, 0.3556, 0.0257]], "relaxed_in": "r²SCAN+rVV10", "starting_structure": "a calculated one from the Open Quantum Materials Database"}, "ground_state": {"method": "r²SCAN+rVV10", "program": "dft", "energy_above_hull_meV_per_atom": 44, "magnetic_order": "none"}, "notes_on_the_results": {"notes": ["The parameters are for atoms at rest. Velocities are for the γ ray of 73 keV. The splitting has the sign of eQVzz, for the ground level's tabulated quadrupole moment Q of +751 mb (Stone, IAEA, INDC(NDS)-0833, 2021).", "By Löwdin's projections in the DFT code, Ir's d orbitals hold 7.73 electrons, and dxy + dx²−y² − (dxz + dyz)/2 − dz² is −0.15, with z along the axis of Vzz. These counts move charge from anions to cations, so they compare only between sites with like neighbours, and to about 0.03 electron. A positive imbalance makes Vzz more positive, but uneven p orbitals, which aren't counted, often outweigh it.", "The isomer shift is against Ir metal, from the density at the nucleus by a straight line that is fitted to the measured shifts of 7 sites. So few sites make the known error itself unsure, and five of them are complex ions, which we calculated in salts of our own choice."]}, "run_times": {"this_property": ["r²SCAN+rVV10 single point with electric field gradients (64 atoms, 60 k-points): 2.1 min on 4 vCPUs (Intel Xeon).", "r²SCAN+rVV10 single point (64 atoms, 60 k-points): 82 s on 16 vCPUs (Intel Xeon).", "Together these used 30 vCPU-minutes."]}}